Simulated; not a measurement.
{"material": "YIr on CdS(000-1)", "family": "metallic compounds on III–V and II–VI semiconductors", "design": {"semiconductor": "CdS", "face": "(000-1)", "contact": "YIr"}, "name": "YIr on CdS(000-1)", "semiconductor": "CdS", "semiconductor_face": "(000-1)", "contact": "YIr", "contact_structure": "relaxed from COD 1523282", "contact_space_group": "Pm-3m", "spin": "none, so any magnetic order is left out", "terminating_element": null, "segregated_element": null, "method": "Periodic cells of alternating semiconductor and contact, each with two interfaces and its own orientation of the contact, which takes the strain. The learned potential PET-MAD chose each cell's endings and arrangement. Our DFT code then relaxed all but the semiconductor's middle in r²SCAN (PAW, 480 eV). A barrier joins r²SCAN's Fermi level to the bulk's HSE06 band edges through the electrostatic potential in that middle, with spin–orbit coupling in the valence edge. It is the named face's, and the interface energy is the mean of that face's and the opposite one's. The interface energy is against the bulk semiconductor and the strained contact, whose strain energy is the learned potential's, at the chemical potentials given, which are in the middle of any range that is left free, and against the pure element for any added atoms. That with no reservoir has each cell at the potentials that favour it least, of those that the two crystals allow. A relaxation has settled once its forces are under 0.12 eV/Å and the next step promises under 0.03 eV, or once they are under 0.35 eV/Å and two steps have gained under 0.03 eV.", "check_against_measurements": {"summary": "This method failed its comparison with measurements on such contacts. Against 47 published barriers of cleanly laid contacts on III–V crystals, nearly all pure metals and two on an antimony-covered face, it was 0.30 eV off (root mean square), and 0.19 eV too low on average. The difference between two contacts on one crystal was 0.22 eV off, which is worse than the 0.17 eV of predicting none, though the difference between two semiconductors under one metal did beat that. These compounds, the ordered alloys and interface energies are unchecked. So these values are this method's, and aren't known to be a real contact's.", "properties": {}}, "notes": ["on this polar face the barrier is rough, as the potential's slope in the semiconductor's middle is followed in a straight line to the face", "every interface is clean and at 0 K; the search lets the outer 3 to 4 Å of each crystal mix, which for a reactive metal can take up most or all of the contact, as that may be only 11 Å thick", "the search is short and can miss the lowest arrangement, and the barriers have no image lowering or band bending", "the k-mesh is shifted to leave out the zone's centre, so states at a band's very edge aren't sampled; a negative barrier means that the Fermi level lies in the band, and its size is rough", "VASP supplied the band edges' small steps from the k-mesh to the true extrema, and the spin–orbit shift", "the search could add or remove outer atoms, so the element that meets the contact needn't be the one that usually ends this face", "the comparison with measurements above has no II–VI crystal; in a separate one, electron barriers on ZnS, ZnTe and CdTe were nearly 0.4 eV too low"], "caution": "Some of these results are doubtful; see the notes after them.", "electron_barrier_eV": 0.48, "hole_barrier_eV": 1.68, "hse06_band_gap_eV": 2.16, "interface_energy_J_per_m2": -1.23, "interface_energy_with_no_reservoir_J_per_m2": 0.01, "values_are": "means over the cells", "cells_without_a_result": 0, "barrier_standard_error_eV": 0.4, "barrier_standard_error_is": "from these cells' scatter", "chemical_potentials_against_the_elements_eV": {"Cd": -0.81, "S": -0.81, "Y": -0.88, "Ir": -0.88}, "cells": [{"contact_face": "(100)", "contact_strains_percent": [5.7, 1.7], "area_angstrom2": 75.3, "formula": "Cd35Ir24S42Y31", "electron_barrier_eV": 0.88, "hole_barrier_eV": 1.28, "interface_energy_J_per_m2": -1.36, "rough_electron_barrier_at_the_opposite_face_eV": -0.51, "k_mesh": [4, 4, 1], "largest_force_eV_per_angstrom": 0.118, "relaxation_settled": true, "thickest_mixed_layer_angstrom": 3.0, "contact_atoms": 55, "contact_atoms_over_3.6_angstrom_from_the_semiconductors": 33, "structure_from_the_learned_potential": {"lattice_angstrom": [[6.256, 3.612, 0.0], [-8.341, 7.223, 0.0], [4.263, -0.484, 41.194]], "species": ["Y", "Y", "Y", "Y", "Y", "Y", "Ir", "Ir", "Ir", "Ir", "Ir", "Ir", "Y", "Y", "Y", "Y", "Y", "Y", "S", "S", "S", "S", "S", "Cd", "Y", "Cd", "Cd", "S", "S", "S", "S", "S", "Cd", "Cd", "Cd", "Cd", "Cd", "Cd", "Cd", "S", "S", "S", "S", "S", "Cd", "Cd", "Cd", "Cd", "Cd", "S", "S", "S", "S", "S", "Cd", "Cd", "Cd", "Cd", "Cd", "S", "S", "S", "S", "S", "Cd", "Cd", "Cd", "Cd", "Cd", "S", "S", "S", "S", "S", "Cd", "Cd", "Cd", "Cd", "Cd", "S", "S", "S", "S", "S", "Cd", "Cd", "Cd", "Cd", "Cd", "S", "S", "S", "S", "S", "S", "S", "Y", "Y", "Y", "Y", "Y", "Y", "Ir", "Ir", "Ir", "Ir", "Ir", "Ir", "Y", "Y", "Y", "Y", "Y", "Y", "Ir", "Ir", "Ir", "Ir", "Ir", "Ir", "Y", "Y", "Y", "Y", "Y", "Y", "Ir", "Ir", "Ir", "Ir", "Ir", "Ir"], "cartesian_positions_angstrom": [[-5.367, 6.542, -16.286], [-2.243, 8.348, -16.237], [-0.51, 5.34, -16.247], [-3.623, 3.54, -16.248], [1.224, 2.34, -16.201], [4.366, 4.155, -16.194], [0.193, 7.722, -14.661], [-4.686, 8.982, -14.613], [-7.776, 7.112, -14.58], [-1.176, 2.934, -14.569], [1.903, 4.802, -14.565], [-2.929, 5.927, -14.496], [-5.358, 6.48, -13.036], [-2.115, 8.392, -12.908], [-3.699, 3.55, -12.919], [-0.532, 5.385, -12.887], [1.129, 2.286, -12.826], [4.375, 4.192, -12.81], [-4.66, 8.9, -12.08], [0.293, 7.799, -11.292], [-7.846, 7.185, -11.285], [1.896, 4.621, -11.618], [-1.382, 3.087, -11.521], [-2.827, 6.429, -10.387], [-6.004, 6.245, -9.412], [1.913, 3.573, -9.226], [-2.158, 3.471, -9.079], [-1.78, 8.575, -8.144], [-6.379, 8.509, -8.107], [-4.143, 4.799, -8.091], [-0.118, 4.577, -8.038], [3.819, 4.805, -8.036], [-0.357, 0.211, -8.728], [0.154, 6.864, -8.728], [-6.256, 8.427, -5.5], [-4.17, 4.816, -5.5], [-2.085, 8.427, -5.5], [4.17, 4.816, -5.5], [0.0, 4.816, -5.5], [-4.17, 7.223, -4.666], [-2.085, 3.612, -4.666], [0.0, 7.223, -4.666], [0.0, 0.0, -4.666], [2.085, 3.612, -4.666], [-4.17, 7.223, -2.112], [-2.085, 3.612, -2.112], [0.0, 7.223, -2.112], [0.0, 0.0, -2.112], [2.085, 3.612, -2.112], [-6.256, 8.427, -1.277], [-4.17, 4.816, -1.277], [-2.085, 8.427, -1.277], [4.17, 4.816, -1.277], [0.0, 4.816, -1.277], [-6.256, 8.427, 1.277], [-4.17, 4.816, 1.277], [-2.085, 8.427, 1.277], [4.17, 4.816, 1.277], [0.0, 4.816, 1.277], [-4.17, 7.223, 2.112], [-2.085, 3.612, 2.112], [0.0, 7.223, 2.112], [0.0, 0.0, 2.112], [2.085, 3.612, 2.112], [-4.17, 7.223, 4.666], [-2.085, 3.612, 4.666], [0.0, 7.223, 4.666], [0.0, 0.0, 4.666], [2.085, 3.612, 4.666], [-6.256, 8.427, 5.5], [-4.17, 4.816, 5.5], [-2.085, 8.427, 5.5], [4.17, 4.816, 5.5], [0.0, 4.816, 5.5], [-0.007, 4.852, 8.036], [-4.167, 4.835, 8.025], [4.23, 4.788, 8.036], [-6.286, 8.387, 8.047], [-2.084, 8.417, 8.083], [2.097, 3.614, 8.72], [-2.078, 3.595, 8.863], [-4.171, 7.234, 9.021], [0.014, 7.232, 8.958], [0.014, -0.007, 9.007], [1.797, 3.236, 11.265], [-3.658, 6.068, 11.25], [-3.103, 3.454, 11.285], [-0.141, 1.377, 11.229], [-0.659, 6.591, 11.457], [3.696, 4.756, 12.004], [-3.584, 6.695, 14.138], [-0.426, 8.499, 14.173], [-0.02, 0.616, 14.265], [-1.81, 3.706, 14.216], [3.044, 2.391, 14.304], [1.268, 5.488, 14.254], [3.745, 4.86, 14.889], [0.61, 3.057, 15.088], [-4.248, 4.278, 15.105], [-2.852, 9.063, 15.176], [-1.148, 6.106, 15.051], [-5.97, 7.239, 15.213], [-0.069, 0.641, 16.844], [-1.814, 3.669, 16.788], [3.058, 2.44, 16.848], [-0.42, 8.477, 16.836], [1.311, 5.472, 16.797], [-3.548, 6.673, 16.846], [3.747, 4.866, 18.336], [0.62, 3.059, 18.4], [-4.24, 4.254, 18.416], [-2.853, 9.077, 18.457], [-1.111, 6.058, 18.392], [-5.982, 7.271, 18.469], [-3.54, 6.66, 20.02], [3.057, 2.463, 20.008], [1.324, 5.462, 19.98], [-0.414, 8.466, 20.045], [-0.079, 0.654, 20.016], [-1.81, 3.656, 19.975], [-2.846, 9.075, 21.702], [3.754, 4.862, 21.64], [-4.238, 4.256, 21.674], [-5.977, 7.269, 21.708], [0.627, 3.056, 21.659], [-1.108, 6.062, 21.652], [-3.542, 6.666, 23.287], [3.061, 2.456, 23.294], [1.33, 5.461, 23.294], [-0.416, 8.487, 23.376], [-0.069, 0.648, 23.315], [-1.798, 3.645, 23.257]]}, "structure_relaxed_in_r2scan": {"lattice_angstrom": [[6.256, 3.612, 0.0], [-8.341, 7.223, 0.0], [3.832, -0.664, 41.669]], "species": ["Y", "Y", "Y", "Y", "Y", "Y", "Ir", "Ir", "Ir", "Ir", "Ir", "Ir", "Y", "Y", "Y", "Y", "Y", "Y", "S", "S", "S", "S", "S", "Cd", "Y", "Cd", "Cd", "S", "S", "S", "S", "S", "Cd", "Cd", "Cd", "Cd", "Cd", "Cd", "Cd", "S", "S", "S", "S", "S", "Cd", "Cd", "Cd", "Cd", "Cd", "S", "S", "S", "S", "S", "Cd", "Cd", "Cd", "Cd", "Cd", "S", "S", "S", "S", "S", "Cd", "Cd", "Cd", "Cd", "Cd", "S", "S", "S", "S", "S", "Cd", "Cd", "Cd", "Cd", "Cd", "S", "S", "S", "S", "S", "Cd", "Cd", "Cd", "Cd", "Cd", "S", "S", "S", "S", "S", "S", "S", "Y", "Y", "Y", "Y", "Y", "Y", "Ir", "Ir", "Ir", "Ir", "Ir", "Ir", "Y", "Y", "Y", "Y", "Y", "Y", "Ir", "Ir", "Ir", "Ir", "Ir", "Ir", "Y", "Y", "Y", "Y", "Y", "Y", "Ir", "Ir", "Ir", "Ir", "Ir", "Ir"], "cartesian_positions_angstrom": [[-4.976, 6.754, -16.671], [-1.855, 8.561, -16.598], [-0.117, 5.558, -16.424], [-3.223, 3.76, -16.345], [1.62, 2.556, -16.576], [4.731, 4.35, -16.503], [0.521, 8.073, -14.947], [-4.29, 9.166, -15.017], [-7.345, 7.326, -15.011], [-0.717, 2.978, -14.92], [2.327, 4.977, -14.864], [-2.586, 6.248, -14.87], [-4.957, 6.724, -13.42], [-1.698, 8.63, -13.219], [-4.283, 3.336, -12.777], [-0.762, 4.953, -13.028], [1.478, 2.371, -13.215], [4.423, 4.598, -12.973], [-4.261, 9.152, -12.528], [-0.397, 7.271, -11.15], [-7.648, 7.363, -11.428], [1.734, 4.413, -11.46], [-1.947, 3.276, -11.333], [-3.108, 6.294, -10.97], [-6.065, 6.075, -9.578], [1.829, 3.416, -9.162], [-2.418, 3.394, -8.874], [-1.932, 8.592, -8.132], [-6.347, 8.326, -8.118], [-4.431, 4.603, -8.036], [-0.25, 4.373, -7.96], [3.799, 4.642, -8.012], [-0.35, 0.258, -8.922], [-0.251, 6.71, -8.566], [-6.256, 8.427, -5.5], [-4.17, 4.816, -5.5], [-2.085, 8.427, -5.5], [4.17, 4.816, -5.5], [0.0, 4.816, -5.5], [-4.17, 7.223, -4.666], [-2.085, 3.612, -4.666], [0.0, 7.223, -4.666], [0.0, 0.0, -4.666], [2.085, 3.612, -4.666], [-4.17, 7.223, -2.112], [-2.085, 3.612, -2.112], [0.0, 7.223, -2.112], [0.0, 0.0, -2.112], [2.085, 3.612, -2.112], [-6.256, 8.427, -1.277], [-4.17, 4.816, -1.277], [-2.085, 8.427, -1.277], [4.17, 4.816, -1.277], [0.0, 4.816, -1.277], [-6.256, 8.427, 1.277], [-4.17, 4.816, 1.277], [-2.085, 8.427, 1.277], [4.17, 4.816, 1.277], [0.0, 4.816, 1.277], [-4.17, 7.223, 2.112], [-2.085, 3.612, 2.112], [0.0, 7.223, 2.112], [0.0, 0.0, 2.112], [2.085, 3.612, 2.112], [-4.17, 7.223, 4.666], [-2.085, 3.612, 4.666], [0.0, 7.223, 4.666], [0.0, 0.0, 4.666], [2.085, 3.612, 4.666], [-6.256, 8.427, 5.5], [-4.17, 4.816, 5.5], [-2.085, 8.427, 5.5], [4.17, 4.816, 5.5], [0.0, 4.816, 5.5], [-0.0, 4.788, 8.052], [-4.068, 4.834, 8.033], [4.246, 4.791, 8.045], [-6.215, 8.328, 8.078], [-2.101, 8.433, 8.079], [2.13, 3.571, 8.712], [-2.048, 3.559, 8.967], [-4.086, 7.178, 9.065], [0.057, 7.238, 8.719], [0.038, 0.0, 9.013], [1.802, 3.232, 11.271], [-2.839, 6.268, 11.236], [-3.423, 3.438, 11.338], [-0.256, 1.508, 11.194], [-0.067, 6.929, 11.344], [3.661, 4.722, 12.056], [-3.675, 6.78, 13.705], [-0.505, 8.521, 14.293], [-0.074, 0.611, 14.403], [-1.862, 3.736, 14.131], [2.953, 2.451, 14.374], [1.182, 5.55, 14.454], [3.689, 4.906, 14.906], [0.518, 3.085, 15.156], [-4.266, 4.403, 15.038], [-2.964, 9.016, 15.2], [-1.327, 6.137, 15.064], [-5.947, 7.26, 15.227], [-0.105, 0.644, 16.952], [-1.885, 3.712, 16.831], [2.993, 2.46, 16.932], [-0.48, 8.505, 16.934], [1.24, 5.511, 16.94], [-3.601, 6.686, 16.979], [3.699, 4.894, 18.443], [0.562, 3.084, 18.53], [-4.288, 4.276, 18.492], [-2.91, 9.108, 18.559], [-1.165, 6.08, 18.491], [-6.036, 7.3, 18.575], [-3.589, 6.686, 20.2], [2.998, 2.5, 20.143], [1.276, 5.485, 20.127], [-0.464, 8.494, 20.17], [-0.129, 0.684, 20.139], [-1.858, 3.678, 20.135], [-2.913, 9.116, 21.82], [3.707, 4.88, 21.826], [-4.277, 4.273, 21.79], [-6.035, 7.319, 21.846], [0.578, 3.075, 21.877], [-1.151, 6.073, 21.77], [-3.603, 6.695, 23.42], [2.993, 2.497, 23.474], [1.304, 5.469, 23.455], [-0.458, 8.515, 23.438], [-0.135, 0.681, 23.462], [-1.848, 3.648, 23.454]]}}, {"contact_face": "(111)", "contact_strains_percent": [-0.3, -0.3], "area_angstrom2": 60.2, "formula": "Cd28Ir16S34Y21", "electron_barrier_eV": 0.08, "hole_barrier_eV": 2.09, "interface_energy_J_per_m2": -1.1, "rough_electron_barrier_at_the_opposite_face_eV": -0.37, "k_mesh": [4, 4, 1], "largest_force_eV_per_angstrom": 0.101, "relaxation_settled": true, "thickest_mixed_layer_angstrom": 1.1, "contact_atoms": 37, "contact_atoms_over_3.6_angstrom_from_the_semiconductors": 21, "structure_from_the_learned_potential": {"lattice_angstrom": [[8.341, 0.0, 0.0], [4.17, 7.223, 0.0], [0.701, -2.163, 39.035]], "species": ["Ir", "Ir", "Ir", "Y", "Y", "Y", "Ir", "Ir", "S", "Y", "Y", "Y", "S", "S", "S", "S", "Cd", "Cd", "Cd", "Cd", "S", "S", "S", "S", "Cd", "Cd", "Cd", "Cd", "S", "S", "S", "S", "Cd", "Cd", "Cd", "Cd", "S", "S", "S", "S", "Cd", "Cd", "Cd", "Cd", "S", "S", "S", "S", "Cd", "Cd", "Cd", "Cd", "S", "S", "S", "S", "Cd", "Cd", "Cd", "Cd", "S", "S", "S", "S", "Cd", "Cd", "Cd", "Cd", "S", "S", "Y", "S", "S", "Y", "Y", "S", "Ir", "Ir", "Y", "Y", "Y", "Ir", "Ir", "Ir", "Y", "Y", "Y", "Ir", "Ir", "Ir", "Y", "Y", "Y", "Ir", "Ir", "Ir", "Y", "Y", "Y"], "cartesian_positions_angstrom": [[11.101, 4.747, -14.83], [2.857, 0.002, -14.85], [6.925, 2.458, -14.852], [5.578, 4.858, -13.957], [5.622, -0.029, -13.949], [9.692, 2.371, -13.944], [4.183, 2.406, -13.226], [8.36, 4.82, -12.836], [8.36, 0.004, -11.735], [6.709, 2.247, -11.789], [3.055, 4.679, -11.789], [2.789, 0.295, -11.789], [9.263, 3.097, -11.295], [6.41, 4.886, -11.309], [9.397, 6.475, -11.293], [4.183, 2.414, -10.789], [8.354, 0.01, -9.091], [6.134, 3.86, -8.784], [10.285, 3.392, -8.777], [8.628, 7.22, -8.774], [2.155, 0.984, -8.107], [3.946, 4.89, -8.109], [6.44, 1.379, -8.104], [8.344, 4.824, -8.009], [6.256, 1.204, -5.5], [8.341, 4.816, -5.5], [2.085, 1.204, -5.5], [4.17, 4.816, -5.5], [0.0, 0.0, -4.666], [10.426, 3.612, -4.666], [8.341, 7.223, -4.666], [6.256, 3.612, -4.666], [0.0, 0.0, -2.112], [10.426, 3.612, -2.112], [8.341, 7.223, -2.112], [6.256, 3.612, -2.112], [6.256, 1.204, -1.277], [8.341, 4.816, -1.277], [2.085, 1.204, -1.277], [4.17, 4.816, -1.277], [6.256, 1.204, 1.277], [8.341, 4.816, 1.277], [2.085, 1.204, 1.277], [4.17, 4.816, 1.277], [0.0, 0.0, 2.112], [10.426, 3.612, 2.112], [8.341, 7.223, 2.112], [6.256, 3.612, 2.112], [0.0, 0.0, 4.666], [10.426, 3.612, 4.666], [8.341, 7.223, 4.666], [6.256, 3.612, 4.666], [6.256, 1.204, 5.5], [8.341, 4.816, 5.5], [2.085, 1.204, 5.5], [4.17, 4.816, 5.5], [8.287, 4.784, 8.001], [2.025, 1.182, 8.024], [4.108, 4.776, 8.051], [6.305, 1.223, 8.056], [10.341, 3.591, 8.837], [4.187, -0.003, 8.829], [6.237, 3.617, 8.942], [4.161, 7.17, 9.005], [5.447, 6.354, 11.121], [3.844, 0.421, 11.259], [7.11, 3.944, 11.389], [9.808, 3.444, 11.414], [3.912, 2.916, 11.814], [9.234, 7.049, 13.451], [3.838, 2.147, 14.31], [1.36, 1.219, 14.571], [3.291, 4.72, 14.729], [7.789, 5.2, 14.886], [7.353, 0.1, 14.996], [6.302, 2.672, 15.544], [6.363, 7.045, 16.331], [10.02, 5.048, 16.465], [4.806, 4.781, 17.014], [9.065, 2.504, 17.023], [4.813, 0.345, 17.243], [7.67, 0.099, 18.067], [7.644, 5.06, 18.083], [3.394, 2.61, 18.348], [10.428, 5.027, 19.194], [2.03, 0.161, 19.152], [6.306, 2.628, 19.12], [8.996, 2.632, 20.112], [4.903, 4.986, 20.15], [4.885, 0.258, 20.116], [7.66, 0.229, 21.12], [3.465, 2.618, 21.156], [7.669, 5.041, 21.108], [10.479, 5.035, 22.171], [2.056, 0.216, 22.16], [6.277, 2.671, 22.114], [9.043, 2.645, 23.136], [4.892, 5.042, 23.092], [4.883, 0.234, 23.002]]}, "structure_relaxed_in_r2scan": {"lattice_angstrom": [[8.341, 0.0, 0.0], [4.17, 7.223, 0.0], [0.632, -2.138, 39.028]], "species": ["Ir", "Ir", "Ir", "Y", "Y", "Y", "Ir", "Ir", "S", "Y", "Y", "Y", "S", "S", "S", "S", "Cd", "Cd", "Cd", "Cd", "S", "S", "S", "S", "Cd", "Cd", "Cd", "Cd", "S", "S", "S", "S", "Cd", "Cd", "Cd", "Cd", "S", "S", "S", "S", "Cd", "Cd", "Cd", "Cd", "S", "S", "S", "S", "Cd", "Cd", "Cd", "Cd", "S", "S", "S", "S", "Cd", "Cd", "Cd", "Cd", "S", "S", "S", "S", "Cd", "Cd", "Cd", "Cd", "S", "S", "Y", "S", "S", "Y", "Y", "S", "Ir", "Ir", "Y", "Y", "Y", "Ir", "Ir", "Ir", "Y", "Y", "Y", "Ir", "Ir", "Ir", "Y", "Y", "Y", "Ir", "Ir", "Ir", "Y", "Y", "Y"], "cartesian_positions_angstrom": [[11.16, 4.743, -14.842], [2.852, 0.009, -14.856], [6.941, 2.4, -14.875], [5.607, 4.842, -13.974], [5.642, -0.054, -13.956], [9.685, 2.381, -13.947], [4.184, 2.402, -13.251], [8.325, 4.844, -12.801], [8.356, 0.029, -11.708], [6.694, 2.251, -11.808], [3.075, 4.684, -11.824], [2.789, 0.275, -11.838], [9.245, 3.135, -11.297], [6.354, 4.887, -11.26], [9.405, 6.467, -11.264], [4.158, 2.395, -10.817], [8.346, 0.007, -9.1], [6.122, 3.86, -8.805], [10.285, 3.393, -8.824], [8.613, 7.234, -8.814], [2.148, 0.991, -8.079], [3.934, 4.883, -8.076], [6.426, 1.386, -8.078], [8.341, 4.828, -7.986], [6.256, 1.204, -5.5], [8.341, 4.816, -5.5], [2.085, 1.204, -5.5], [4.17, 4.816, -5.5], [0.0, 0.0, -4.666], [10.426, 3.612, -4.666], [8.341, 7.223, -4.666], [6.256, 3.612, -4.666], [0.0, 0.0, -2.112], [10.426, 3.612, -2.112], [8.341, 7.223, -2.112], [6.256, 3.612, -2.112], [6.256, 1.204, -1.277], [8.341, 4.816, -1.277], [2.085, 1.204, -1.277], [4.17, 4.816, -1.277], [6.256, 1.204, 1.277], [8.341, 4.816, 1.277], [2.085, 1.204, 1.277], [4.17, 4.816, 1.277], [0.0, 0.0, 2.112], [10.426, 3.612, 2.112], [8.341, 7.223, 2.112], [6.256, 3.612, 2.112], [0.0, 0.0, 4.666], [10.426, 3.612, 4.666], [8.341, 7.223, 4.666], [6.256, 3.612, 4.666], [6.256, 1.204, 5.5], [8.341, 4.816, 5.5], [2.085, 1.204, 5.5], [4.17, 4.816, 5.5], [8.28, 4.771, 8.022], [2.005, 1.19, 8.046], [4.1, 4.776, 8.076], [6.297, 1.202, 8.079], [10.334, 3.593, 8.852], [4.16, -0.008, 8.822], [6.224, 3.602, 8.919], [4.159, 7.166, 9.013], [5.435, 6.353, 11.206], [3.92, 0.473, 11.266], [7.045, 3.959, 11.414], [9.775, 3.443, 11.486], [3.888, 2.94, 11.837], [9.25, 7.051, 13.406], [3.85, 2.148, 14.386], [1.367, 1.217, 14.564], [3.357, 4.747, 14.713], [7.856, 5.234, 14.938], [7.358, 0.121, 15.018], [6.346, 2.698, 15.474], [6.407, 7.066, 16.306], [10.077, 5.035, 16.437], [4.855, 4.781, 17.004], [9.05, 2.524, 17.03], [4.843, 0.311, 17.275], [7.668, 0.12, 18.057], [7.666, 5.026, 18.15], [3.439, 2.607, 18.314], [10.452, 5.004, 19.177], [2.036, 0.162, 19.132], [6.31, 2.61, 19.116], [9.023, 2.613, 20.113], [4.904, 4.995, 20.141], [4.876, 0.231, 20.126], [7.65, 0.214, 21.119], [3.47, 2.626, 21.142], [7.654, 5.029, 21.098], [10.439, 5.023, 22.15], [2.046, 0.227, 22.147], [6.284, 2.659, 22.099], [9.017, 2.652, 23.134], [4.855, 5.037, 23.112], [4.859, 0.238, 22.991]]}}], "notes_on_the_results": {"notes": ["in cells 1 and 2 the two interfaces together are rich in the semiconductor's anions, as the search could choose among a face's endings and add atoms; a real contact with fewer to draw on could have another barrier", "at electron barriers under 0.18 eV the Fermi level is inside r²SCAN's own conduction band, whose electrons may hold the barrier up", "in 1 of its 2 cells the two crystals have mixed, so the interface isn't abrupt: the barrier there is that of the mixed layer found, and not of the contact's own crystal and face, and the interface energy includes the heat of that reaction, as far as this thin cell and short search let it go", "the search could add or remove atoms at the chemical potentials given, as if from a reservoir, and the interface energy includes what that gained; had the two crystals been their only source, with pure elements left over, the same cells would give 0.01 J/m², or less if those elements reacted in turn", "the calculated gap is 0.2 to 0.4 eV narrower than the measured one"]}, "run_times": ["structure search with the learned potential PET-MAD, 2 runs (99 to 132 atoms): 404 to 762 s each on 16 vCPUs (AMD EPYC, Intel Xeon).", "r²SCAN relaxation in our DFT code, 2 runs (99 to 132 atoms): 108 to 820 s each on 16 vCPUs (AMD EPYC, Intel Xeon).", "r²SCAN single point in our DFT code (132 atoms): 1,337 s on 16 vCPUs (Intel Xeon).", "r²SCAN single point in our DFT code (99 atoms): 200 s on 16 vCPUs (Intel Xeon)."]}